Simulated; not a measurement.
{"material": "amorphous SiO₂/largely crystalline HfO₂ with an oxide layer of Tl, at 3.6×10¹⁴ cations/cm²", "family": "thinner and thicker dipole layers between amorphous silica and largely crystalline hafnia", "design": {"dopant": "Tl", "codopant": null, "share": 50, "cations": 4}, "added_cations_1e14_per_cm2": {"Tl": 3.63}, "method": "Learned potentials made this structure. NEP89 quenched the two films, and PET-MAD relaxed them, and then, with every mass set to 25 u, melted the middle of the stack at 5000 K, held it at 3200 K for 4.5 ps, cooled it to 1400 K in 9 ps and then to 100 K, and relaxed it. r²SCAN at 500 eV (PAW, Γ point, dipole correction) then relaxed it for up to 12 steps, towards 0.12 eV/Å. Atoms tagged 0 stayed where the potentials put them, and those tagged 2 moved as one body. The undoped stacks' and crystalline oxides' values were calculated beforehand in the DFT code, with the same PAW files. A threshold shift is the vacuum step of a blank, which is the same stack with a layer of HfO₂, less this stack's. The blank's layer has as many cations as this one. What HSE06 adds to the blank is taken from a blank with eight. No cell was tested for whether bonds still join the silica to the hafnia.", "check_against_measurements": "At this dose the method failed its check. With La, Al and Y, mean shifts from the blank were 0.165 V off, where predicting no shift gives 0.166, though the three came out in the measured order. From the stack with no layer, which wasn't the check's zero, they were 0.05 V off. The measured values were interpolated or scaled from other doses, and the other elements and quantities are unchecked at this one. No measured shift was compared for Tl.", "limits": "There is no silicon channel, gate metal or fixed charge, and the layer was put at the interface by hand. The potentials have no explicit long-range electrostatics. PET-MAD's energies favour large dipoles more than r²SCAN's do, so it probably exaggerates differences between layers. The slab's free faces can set its gap. The melt's height is fixed by an assumed volume for each oxide, which the added thickness mostly repeats.", "note": "This is one small glass. Its step scatters from glass to glass by 0.6 to 1.2 V, depending on the layer, so only the mean of many is a prediction. A state's shares are as the DFT code divides it among the atoms, and another division would give other shares.", "zero_of_the_shifts": "The blank only adds HfO₂ to HfO₂, which should shift nothing, yet its vacuum step lies 0.21 ± 0.05 V from that of the stack with no layer, for an unknown cause. So the zero of these shifts is unsure by about that much, and those from the blank were mostly more negative than the measured ones.", "threshold_shift_of_all_cells_V": {"mean": -0.675, "standard_error": 0.078, "cells": 127, "mean_from_the_stack_with_no_layer": -0.463}, "r2SCAN": {"vacuum_step_hafnia_less_silica_eV": 1.57, "slab_gap_eV": 2.745, "highest_filled_state_shares": {"O": 0.94, "Si": 0.0, "Hf": 0.06, "Tl": 0.0}, "lowest_empty_state_shares": {"O": 0.42, "Si": 0.1, "Hf": 0.0, "Tl": 0.48}, "threshold_shift_V": -2.758, "largest_force_left_eV_per_angstrom": 0.208, "dopants": {"Tl": {"effective_coordination_number": 3.3, "oxygen_bond_angstrom": 2.618, "share_of_its_oxygens_on_Si": 0.88, "share_of_its_oxygens_on_Hf": 0.41}}, "Si_O_Si_bridges": 43, "oxygens_on_one_Si": 10, "O_O_bonds": 0}, "structure_from_the_learned_potentials": {"cell_angstrom": [10.5, 10.5, 28.0], "elements": "O O O O O O Si O O O O O Si Si O O Si O O Si O O Si Si O O O Si O Si Si O O O O O Si O O O Si O O Si Si Si O Si Si Si Si Si O O Si Si O O O O O Si O O Si O O O O O O O Hf O Hf Hf O Hf Hf Hf O Hf O O O O O O O Hf Hf O Hf Hf O O O O Hf O O O Hf O O O O Hf O O O O O Hf O O O Hf Hf Hf O Hf O O O Hf Hf O O O O O O O O O O Hf Hf O O O Hf O Tl O Tl O Tl Tl", "tags": "110111010000111101000011111101010110011010100010111110011111100110000001211121212222122121212111212211212112111221112111122221221122122221211122111111", "positions_angstrom": [[8.116, 3.763, 11.345], [0.123, 10.171, 17.477], [5.738, 10.232, 6.342], [3.132, 6.246, 13.979], [0.968, 7.382, 9.582], [4.169, 0.612, 10.765], [6.43, 6.566, 7.571], [10.044, 6.15, 12.871], [1.25, 0.537, 7.456], [0.655, 1.933, 5.335], [3.642, 8.702, 6.781], [6.142, 5.999, 9.092], [4.47, 1.875, 11.727], [5.117, 6.792, 10.109], [10.039, 1.359, 9.125], [7.385, 9.078, 12.678], [0.728, 7.141, 7.972], [2.27, 1.761, 9.456], [9.621, 7.134, 5.425], [8.644, 1.46, 8.31], [10.139, 5.967, 7.729], [3.02, 0.403, 5.663], [3.732, 6.877, 12.606], [7.873, 0.117, 12.801], [5.015, 7.806, 13.065], [7.56, 1.032, 11.49], [5.378, 5.846, 15.033], [8.704, 5.784, 13.597], [0.461, 9.756, 5.23], [6.525, 7.754, 12.398], [0.999, 1.764, 8.492], [4.36, 5.988, 11.322], [2.16, 6.698, 7.319], [0.526, 9.298, 11.462], [5.626, 2.756, 10.958], [4.944, 6.432, 6.856], [1.363, 0.512, 5.839], [7.568, 2.349, 9.186], [9.473, 0.094, 13.056], [7.773, 0.113, 8.084], [3.175, 0.39, 9.56], [8.379, 9.39, 5.913], [8.532, 4.137, 14.001], [7.14, 9.61, 6.97], [4.124, 10.233, 6.72], [3.674, 7.267, 7.491], [4.963, 1.152, 13.037], [10.28, 2.947, 6.32], [1.631, 8.414, 10.663], [3.858, 5.988, 15.54], [0.376, 0.17, 12.294], [7.319, 2.533, 10.851], [1.634, 0.553, 13.325], [0.056, 8.493, 7.376], [9.87, 8.713, 5.924], [1.656, 2.144, 12.725], [7.233, 0.731, 14.128], [2.568, 7.735, 11.805], [3.078, 2.646, 12.098], [10.121, 4.456, 16.705], [5.817, 2.839, 14.853], [9.252, 5.818, 6.373], [8.962, 2.128, 6.858], [6.126, 7.838, 10.802], [5.755, 1.305, 14.428], [9.746, 4.379, 5.729], [3.961, 7.389, 9.087], [6.796, 8.162, 7.634], [7.65, 5.815, 6.778], [4.055, 0.388, 8.214], [0.745, 3.134, 7.636], [2.377, 9.528, 9.735], [5.218, 6.825, 21.24], [9.005, 1.683, 15.946], [6.916, 8.338, 18.601], [6.776, 4.528, 15.098], [5.217, 2.941, 22.713], [8.749, 5.991, 17.317], [3.467, 4.237, 22.343], [1.79, 0.814, 17.528], [1.718, 2.942, 22.716], [6.969, 9.488, 22.341], [10.468, 0.459, 20.955], [6.967, 2.988, 20.759], [0.977, 3.142, 13.747], [5.22, 8.194, 22.711], [5.217, 0.134, 22.765], [3.703, 1.865, 17.695], [3.466, 2.987, 20.758], [10.122, 3.117, 15.29], [3.468, 9.488, 22.341], [7.382, 4.286, 16.877], [6.965, 4.238, 22.343], [0.109, 3.416, 18.584], [5.143, 9.496, 18.855], [1.4, 1.695, 19.176], [3.468, 0.46, 20.951], [3.425, 4.647, 16.331], [8.716, 6.824, 21.241], [10.471, 8.238, 20.755], [1.726, 7.589, 19.04], [10.205, 7.35, 17.001], [10.468, 9.485, 22.342], [6.586, 1.679, 17.953], [3.469, 5.71, 20.954], [8.404, 6.262, 15.126], [5.18, 7.012, 19.147], [1.717, 6.824, 21.239], [8.892, 4.544, 18.917], [8.613, 9.578, 18.917], [4.923, 0.374, 15.427], [8.718, 8.193, 22.712], [8.717, 0.134, 22.77], [7.15, 3.464, 18.722], [3.607, 7.237, 16.547], [3.153, 9.806, 17.359], [10.468, 2.985, 20.761], [8.463, 0.569, 17.538], [10.347, 8.436, 18.632], [5.136, 0.362, 17.418], [7.332, 6.395, 12.799], [5.219, 1.574, 21.24], [3.469, 8.237, 20.756], [1.717, 5.383, 22.766], [5.217, 5.384, 22.768], [3.5, 3.805, 18.133], [1.717, 1.574, 21.243], [8.719, 2.943, 22.716], [8.883, 1.952, 18.991], [5.289, 4.11, 18.829], [8.714, 5.384, 22.769], [6.966, 5.71, 20.953], [1.751, 4.426, 18.836], [6.971, 8.238, 20.755], [1.717, 8.192, 22.71], [6.97, 0.462, 20.953], [1.718, 0.133, 22.768], [3.606, 8.052, 18.479], [10.466, 4.238, 22.345], [0.582, 1.629, 11.544], [7.069, 7.011, 17.222], [8.77, 7.104, 19.138], [8.72, 1.575, 21.244], [10.465, 5.71, 20.955], [10.467, 8.075, 14.727], [6.929, 9.83, 17.026], [3.136, 9.229, 14.78], [1.012, 2.391, 16.656], [5.248, 3.188, 8.333], [10.34, 4.591, 11.006]]}, "structure_after_r2SCAN": {"cell_angstrom": [10.5, 10.5, 28.0], "elements": "O O O O O O Si O O O O O Si Si O O Si O O Si O O Si Si O O O Si O Si Si O O O O O Si O O O Si O O Si Si Si O Si Si Si Si Si O O Si Si O O O O O Si O O Si O O O O O O O Hf O Hf Hf O Hf Hf Hf O Hf O O O O O O O Hf Hf O Hf Hf O O O O Hf O O O Hf O O O O Hf O O O O O Hf O O O Hf Hf Hf O Hf O O O Hf Hf O O O O O O O O O O Hf Hf O O O Hf O Tl O Tl O Tl Tl", "tags": "110111010000111101000011111101010110011010100010111110011111100110000001211121212222122121212111212211212112111221112111122221221122122221211122111111", "positions_angstrom": [[7.842, 4.166, 11.152], [0.369, 11.317, 17.498], [5.738, 10.232, 6.342], [3.21, 6.769, 14.07], [0.932, 7.484, 9.568], [4.154, 0.73, 10.84], [6.43, 6.566, 7.571], [10.116, 7.151, 12.424], [1.25, 0.537, 7.456], [0.655, 1.933, 5.335], [3.642, 8.702, 6.781], [6.142, 5.999, 9.092], [4.444, 2.184, 11.53], [5.16, 6.873, 10.117], [10.038, 1.329, 9.107], [7.202, 9.612, 12.532], [0.728, 7.141, 7.972], [2.275, 1.756, 9.437], [9.621, 7.134, 5.425], [8.644, 1.46, 8.31], [10.139, 5.967, 7.729], [3.02, 0.403, 5.663], [3.729, 7.224, 12.607], [7.88, 0.566, 12.72], [4.972, 8.258, 12.867], [7.601, 1.414, 11.363], [5.517, 6.679, 15.06], [9.009, 6.732, 13.435], [0.461, 9.756, 5.23], [6.492, 8.208, 12.277], [0.999, 1.764, 8.492], [4.404, 6.223, 11.419], [2.16, 6.698, 7.319], [0.575, 9.676, 11.297], [5.519, 2.929, 10.522], [4.944, 6.432, 6.856], [1.363, 0.512, 5.839], [7.609, 2.494, 9.04], [9.468, 0.335, 12.934], [7.773, 0.113, 8.084], [3.217, 0.415, 9.591], [8.379, 9.39, 5.913], [8.974, 5.107, 13.828], [7.14, 9.61, 6.97], [4.124, 10.233, 6.72], [3.674, 7.267, 7.491], [5.158, 1.898, 12.891], [10.28, 2.947, 6.32], [1.558, 8.558, 10.648], [4.012, 6.787, 15.626], [0.363, 0.512, 12.174], [7.233, 2.834, 10.649], [1.624, 0.959, 13.178], [0.056, 8.493, 7.376], [9.87, 8.713, 5.924], [1.616, 2.529, 12.537], [7.347, 1.345, 14.008], [2.489, 7.906, 11.792], [3.031, 2.93, 11.814], [10.346, 5.43, 16.588], [6.31, 3.812, 14.332], [9.252, 5.818, 6.373], [8.962, 2.128, 6.858], [6.185, 7.999, 10.671], [6.016, 2.252, 14.223], [9.746, 4.379, 5.729], [3.961, 7.389, 9.087], [6.796, 8.162, 7.634], [7.65, 5.815, 6.778], [4.055, 0.388, 8.214], [0.745, 3.134, 7.636], [2.473, 9.524, 9.691], [5.415, 8.025, 21.13], [9.231, 2.667, 15.803], [7.12, 9.434, 18.473], [7.053, 5.543, 14.852], [5.414, 4.141, 22.604], [8.961, 7.089, 17.155], [3.664, 5.437, 22.234], [2.056, 1.919, 17.44], [1.915, 4.142, 22.606], [7.166, 10.688, 22.231], [10.665, 1.658, 20.845], [7.164, 4.187, 20.649], [1.049, 3.66, 13.471], [5.417, 9.393, 22.602], [5.414, 1.333, 22.656], [3.967, 2.888, 17.875], [3.662, 4.186, 20.649], [10.398, 4.039, 15.175], [3.664, 10.687, 22.231], [7.591, 5.337, 16.669], [7.162, 5.437, 22.234], [0.284, 4.613, 18.53], [5.337, 10.602, 18.754], [1.637, 2.97, 19.029], [3.664, 1.659, 20.842], [3.621, 5.523, 16.52], [8.912, 8.023, 21.132], [10.668, 9.438, 20.645], [1.926, 8.758, 18.949], [10.436, 8.442, 16.907], [10.665, 10.685, 22.233], [6.821, 2.793, 17.86], [3.666, 6.91, 20.845], [8.781, 7.292, 14.936], [5.393, 8.15, 19.019], [1.914, 8.023, 21.129], [9.054, 5.724, 18.789], [8.802, 10.711, 18.838], [5.085, 1.688, 15.381], [8.915, 9.392, 22.603], [8.914, 1.334, 22.661], [7.343, 4.609, 18.579], [3.733, 8.164, 16.457], [3.377, 10.866, 17.169], [10.665, 4.185, 20.652], [8.668, 1.682, 17.489], [10.544, 9.56, 18.543], [5.369, 1.484, 17.353], [7.388, 6.963, 12.859], [5.416, 2.774, 21.131], [3.666, 9.436, 20.647], [1.914, 6.583, 22.657], [5.414, 6.583, 22.658], [3.655, 4.804, 18.405], [1.914, 2.773, 21.133], [8.916, 4.142, 22.606], [9.093, 3.128, 18.879], [5.506, 5.25, 18.793], [8.911, 6.583, 22.66], [7.163, 6.909, 20.844], [1.88, 5.664, 18.794], [7.168, 9.438, 20.646], [1.914, 9.392, 22.6], [7.167, 1.661, 20.844], [1.915, 1.333, 22.659], [3.803, 9.157, 18.362], [10.663, 5.437, 22.236], [0.472, 1.992, 11.434], [7.305, 8.116, 17.05], [8.96, 8.248, 19.002], [8.916, 2.775, 21.135], [10.662, 6.91, 20.846], [11.213, 8.662, 14.746], [7.136, 10.939, 16.932], [3.72, 10.125, 14.656], [1.403, 3.331, 16.315], [5.294, 3.183, 7.997], [10.128, 4.935, 11.056]]}, "run_times": ["melt and quench of 2 cells with the learned potential PET-MAD, 64 runs (150 atoms): 1,851 to 4,333 s each on 4 vCPUs (AMD EPYC, Intel Xeon).", "r²SCAN relaxation, 127 runs (150 atoms): 107 to 1,980 s each on 16 vCPUs (AMD EPYC, Intel Xeon).", "HSE06 single point, 4 runs (150 atoms): 478 to 861 s each on 16 vCPUs (AMD EPYC, Intel Xeon)."]}